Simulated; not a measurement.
{"formula": "Mg2TiFeRh4", "space_group": "P4/mmm", "property": "magnetocrystalline anisotropy and orbital moments", "method": {"name": "r²SCAN with spin–orbit coupling, in the projected form, by second variation, summed by tetrahedra", "program": "dft", "known_error": "On 20 ferromagnetic metals in our tests, given their measured structures and orders, it had the measured easy direction for 16 and the anisotropy constant within a factor of two for 10, but another order can reverse its sign. r²SCAN has no unique form for spins that can tilt. On 60 random magnets with small cells, in the DFT code but with smearing, older PAW data and coarser k-meshes, the spin–orbit part in its multicollinear form, which we trust less, differed from the projected form's by a median of 21%, and had the other sign for 6. In the projected form, second variation came within 10% of self-consistent runs for 56 of the 58 of those that had both."}, "notes": ["The anisotropy is for 0 K, and includes the dipolar energy. We haven't tested the orbital moments against measurements.", "An element's sites are numbered as they come in the structure.", "The remaining notes are on the crystal's structure and ground state.", "r²SCAN puts the magnetic metals Cr, Fe and Co too low in energy beside many of their compounds, so one that has been made can seem unstable, most of all where that element is among its competing phases.", "r²SCAN can give a metal moments that are too large, or that the real one lacks, and can choose the wrong order."], "values": {"anisotropy_constant_MJ_per_m3": -0.37, "anisotropy_energy_meV_per_magnetic_atom": -0.26, "easy_plane_at_right_angles_to": "c", "direction_is_clear_of_the_k_point_error": true, "field_that_turns_it_out_of_the_plane_T": 2.1, "spin_magnetisation_T": 0.44, "orbital_moments_μB": {"spins along c": {"Ti": -0.004, "Fe": 0.059, "Rh": 0.023}, "spins along a": {"Ti": -0.007, "Fe": 0.06, "Rh": 0.022}}}, "structure": {"cell": {"a": 4.307, "c": 6.107}, "sites": [["Mg", "1a", 0, 0, 0], ["Mg", "1d", 0.5, 0.5, 0.5], ["Ti", "1b", 0, 0, 0.5], ["Fe", "1c", 0.5, 0.5, 0], ["Rh", "4i", 0, 0.5, 0.2482]], "relaxed_in": "r²SCAN", "starting_structure": "a calculated one from the Open Quantum Materials Database"}, "ground_state": {"method": "r²SCAN", "program": "dft", "energy_above_hull_meV_per_atom": 14, "magnetic_order": "ferromagnetic"}, "notes_on_the_results": {"notes": ["Spin–orbit coupling is added to the collinear state by second variation. In r²SCAN the spin moments within atomic spheres are Mg1 −0.04, Ti −0.25, Fe 3.47, Rh 0.38 μB. The magnetic atoms are taken to be those of Fe.", "The spins lie in the plane at right angles to c. Along c they cost 0.259 meV per magnetic atom more, so K = −0.366 MJ/m³, to within about 0.048 from the k-points and how they are summed.", "In meV per magnetic atom, the energy along a less that along c is made of −0.235 from spin–orbit coupling in second variation with smearing, −0.006 from removing the smearing and −0.018 from the dipolar fields between the atoms (without a sample's shape). Half the change in each element's spin–orbit energy is Mg +0.000, Ti −0.001, Fe −0.024, Rh −0.200. That splits what two elements cause together equally between them, and would add up to the first part if second order were exact.", "Orbital moments are means over a site's atoms, projected on orthogonalised (Löwdin) atomic orbitals, in second variation, and positive where parallel to the atom's spin.", "As a magnet it has no easy axis, and so no magnetic hardness.", "The dipolar part is summed over the spin density of the run without spin–orbit coupling. It leaves out each atom's field on itself, taking an atom to be all the points that lie nearest to it.", "In its projected form, r²SCAN sees the spin density only along the direction that is being tested, so a tilt of the spins away from that direction has no exchange field.", "The finest k-mesh has 3,456 points. The directions' energies are summed on it by tetrahedra, which have no smearing but converge more slowly with the k-mesh. The density, the spin and orbital moments and the elements' shares have a Gaussian smearing of 0.1 eV. The PAW data and the cutoff, of 561 eV, are the defaults of the DFT code."]}, "run_times": {"this_property": ["r²SCAN single point (8 atoms, 432 k-points, spin-polarised): 30 s on 4 vCPUs (Intel Xeon).", "NumPy and SciPy, dipolar sum over the spin density: 5 s on 4 vCPUs (Intel Xeon).", "r²SCAN single point with force-theorem magnetic anisotropy, continued from the converged state (8 atoms, 432 k-points, 3,456-point k-mesh for the non-self-consistent bands, spin-polarised): 4.4 min on 4 vCPUs (Intel Xeon).", "Together these used 20 vCPU-minutes."]}}